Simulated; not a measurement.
{"formula": "CsBa2I5", "space_group": "Immm", "property": "effective masses", "method": {"name": "r²SCAN+rVV10 without spin–orbit coupling or phonons, as the bare bands' conductivity masses, averaged over each edge's carriers at 300 K", "program": "The DFT code and BoltzTraP2 26.3.1", "known_error": "We have no test on bands as narrow as its holes', whose masses depend strongly on the functional, and whose real carriers often hop as small polarons, while in our tests the electrons' masses of 12 semiconductors were 8% off HSE06's."}, "notes": ["A carrier's mass is the harmonic mean over directions.", "The distance to the next band is the least at one k-point, among the states within 0.1 eV of the edge.", "Spin–orbit coupling on its heavy atoms can change the masses markedly.", "Coordinates of k are in the reciprocal axes of the conventional cell.", "The remaining notes are on the crystal's structure and ground state.", "The gap of a halide in r²SCAN+rVV10 is typically 25 to 35% too narrow, by our tests.", "With spin–orbit coupling a gap in r²SCAN+rVV10 is usually too narrow, so it needn't be nearer the real one than the gap without."], "caution": "Some of these results are doubtful; see the notes after them.", "structure": {"cell": {"a": 5.069, "b": 8.605, "c": 17.673}, "sites": [["Cs", "2a", 0, 0, 0], ["Ba", "4j", 0.5, 0, 0.3113], ["I", "2d", 0.5, 0, 0.5], ["I", "8l", 0, 0.2668, 0.3516]], "relaxed_in": "r²SCAN+rVV10", "starting_structure": "a calculated one from the Alexandria database"}, "values": {"electron_mass_mₑ": 0.78, "electron_masses_by_direction_mₑ": {"along b": 0.68, "along a": 0.69, "along c": 1.1}, "electron_density_of_states_mass_mₑ": 0.76, "effective_density_of_conduction_states_at_300_K_per_cm3": 1.7e+19, "conduction_bottom_at": "zone-boundary point k = (0, 0, 1)", "distance_to_the_next_conduction_band_eV": 0.37, "hole_mass_mₑ": 8.6, "hole_masses_by_direction_mₑ": {"along a": 5.8, "along b": 9.0, "along c": 15}, "hole_density_of_states_mass_mₑ": 8.8, "effective_density_of_valence_states_at_300_K_per_cm3": 6.5e+20, "valence_top_at": "near k = (0, 0.32, 0)", "distance_to_the_next_valence_band_eV": 0.1}, "ground_state": {"method": "r²SCAN+rVV10", "program": "dft", "energy_above_hull_meV_per_atom": 57, "magnetic_order": "none"}, "notes_on_the_results": {"notes": ["With spin–orbit coupling the valence top is at Γ, so the holes' masses may differ from these.", "The remaining notes are on the crystal's structure and ground state.", "The crystal lies 57 meV per atom above another structure of this formula, one built by analogy with a form of CsSr₂I₅, in space group P2_1/c."]}, "run_times": {"this_property": ["r²SCAN+rVV10 single point with band energies, 2 runs (8 atoms, 24 k-points): 12 s (bands at 30 k-points) and 19 s (bands at 1 k-point) on 4 vCPUs (Intel Xeon).", "r²SCAN+rVV10 single point with band energies, 4 runs (8 atoms, 24 k-points): from 9 s (bands at 190 k-points) to 20 s (bands at 320 k-points) on 16 vCPUs (AMD EPYC), summing to 56 s.", "BoltzTraP2, band interpolation and Boltzmann transport (8 atoms, 6 bands, 319 irreducible k-points): 4 s on 4 vCPUs (AMD EPYC).", "Together these used 17 vCPU-minutes."]}}